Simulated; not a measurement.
{"material": "β-Al₀.₅In₀.₅GaO₃/β-Ga₂O₃ on β-Ga₂O₃(010)", "family": "junctions of β-Ga₂O₃'s alloys", "design": {"substrate": "beta-Ga2O3", "face": "010", "first": "beta-Al0.5In0.5GaO3", "second": "beta-Ga2O3"}, "junction": "β-Al₀.₅In₀.₅GaO₃/β-Ga₂O₃ on β-Ga₂O₃(010)", "structure": "β-gallia", "substrate": "β-Ga₂O₃", "face": "(010)", "method": {"program": "dft", "version": "0.2.0 for most permittivities and relaxations of superlattices", "settings": "PAW at 520 eV. Each layer is relaxed in r²SCAN as a strained bulk crystal. Its band edges are those of a dielectric-dependent hybrid, which is PBE0 with its share of exact exchange set once to the inverse of the layer's electronic permittivity in r²SCAN. r²SCAN adds the shifts from a finer k-mesh and from spin–orbit coupling. The potentials at the atoms of an r²SCAN superlattice line up the two layers, whose middles are held while the interfaces relax, and the barriers are the mean of its two interfaces'."}, "check_against_measurements": {"summary": "The barrier for electrons was compared with 10 measured junctions of β-(Al,Ga)₂O₃ on β-Ga₂O₃ (Bhuiyan et al., 2020, 2021 and 2023; Wakabayashi et al., 2018), each a valence offset from photoemission plus measured gaps, with up to 52% Al, which was rounded to eighths. Its mean error was 0.07 eV in a value and 0.12 eV in a change between two junctions, but nine of the ten come from one laboratory and are uncertain by 0.15 to 0.2 eV, and four are on (100), which isn't offered here since its calculated value depends by up to 0.2 eV on where the alloy's cell is cut. The barrier for holes, on which the type of alignment rests, failed its check, and the face's effect, alloys with In or more Al, other substrates and the gaps are unchecked.", "properties": {"barrier for electrons": {"bar": "met", "least_change_taken_as_resolved": "0.2 eV"}}, "failed": {"barrier for holes": "an error in a change of 0.133 eV, against a bar of 0.06 and 0.125 for predicting no change"}}, "warnings": "An alloy is one small ordered cell, the interfaces are undoped, and the atoms don't vibrate. Whether a layer could be grown, or would relax its strain, separate or take another structure, is untested.", "definitions": "The barrier for electrons is the second layer's conduction edge less the first's, and that for holes is the first's valence edge less the second's. Of the four methods, the last is the result, and the only one that the check against measurements speaks of. The substrate only sets the lattice in the plane. Strain is positive under tension, against a lattice that in an alloy is interpolated linearly between calculated ones.", "barriers_from_the_first_layer_into_the_second_eV": {"r²SCAN": {"electrons": 0.084, "holes": 0.298}, "HSE06": {"electrons": 0.144, "holes": 0.312}, "dielectric-dependent hybrid": {"electrons": 0.108, "holes": 0.242}, "that hybrid with spin–orbit coupling": {"electrons": 0.108, "holes": 0.241}}, "calculated_alignment": "straddling (type I)", "layers": [{"material": "β-Al₀.₅In₀.₅GaO₃", "is_an_ordered_model_of_an_alloy": true, "strains_along_the_cell_vectors_in_the_plane_percent": [-0.99, -2.02], "principal_strains_in_the_plane_percent": [-2.65, -0.72], "strain_along_the_growth_percent": 1.16, "mean_bonds_A": {"In–O": 2.128, "Al–O": 1.963, "Ga–O in tetrahedra": 1.84}, "electronic_permittivity_r2scan": 3.62, "share_of_exact_exchange": 0.276, "orbitals_of_the_edges_r2scan": {"valence": {"O 2p": 0.985, "Ga 3d": 0.01}, "conduction": {"O 2s": 0.281, "O 2p": 0.092, "In 5s": 0.213, "In 5p": 0.013, "Al 3s": 0.073, "Ga 4s": 0.316, "Ga 4p": 0.01}}, "gap_eV": {"r²SCAN": 2.641, "HSE06": 3.714, "dielectric-dependent hybrid": 4.69, "that hybrid with spin–orbit coupling": 4.691}, "structure_before_relaxing_A": {"symbols": ["O", "O", "O", "O", "O", "O", "O", "O", "O", "O", "O", "O", "In", "In", "Al", "Al", "Ga", "Ga", "Ga", "Ga"], "cell": [[5.809, 0.0, 0.0], [-2.925066, 11.899769, 0.0], [0.0, 0.0, 3.131851]], "positions": [[0.156354, 1.963462, 0.0], [2.764431, 2.05866, 0.0], [0.04208, 5.902285, 0.0], [2.841854, 5.997484, 0.0], [0.119503, 9.841109, 0.0], [2.72758, 9.936307, 0.0], [4.304387, 0.047599, 1.565926], [1.582036, 3.891225, 1.565926], [4.190113, 3.986423, 1.565926], [-1.306179, 7.913346, 1.565926], [1.301898, 8.008545, 1.565926], [-1.420453, 11.85217, 1.565926], [2.990452, 4.045922, 0.0], [-0.106518, 7.853848, 0.0], [1.356015, 1.903963, 1.565926], [1.527919, 9.995806, 1.565926], [4.354899, 1.070979, 0.0], [-1.470965, 10.82879, 0.0], [-0.008432, 4.878905, 1.565926], [2.892366, 7.020864, 1.565926]]}, "structure_after_relaxing_A": {"symbols": ["O", "O", "O", "O", "O", "O", "O", "O", "O", "O", "O", "O", "In", "In", "Al", "Al", "Ga", "Ga", "Ga", "Ga"], "cell": [[5.809, 0.0, 0.0], [-2.925066, 11.899769, 0.0], [0.0, 0.0, 3.135835]], "positions": [[0.190585, 1.823605, 0.0], [2.680949, 1.862334, 0.0], [0.062675, 5.76862, 0.0], [2.821259, 6.131149, 0.0], [0.202985, 10.037435, 0.0], [2.693349, 10.076164, 0.0], [4.340293, 0.046621, 1.567917], [1.477548, 3.692052, 1.567917], [4.28986, 3.853941, 1.567917], [-1.405926, 8.045828, 1.567917], [1.406386, 8.207717, 1.567917], [-1.456359, 11.853148, 1.567917], [2.943227, 3.998786, 0.0], [-0.059293, 7.900984, 0.0], [1.302342, 1.763107, 1.567917], [1.581592, 10.136662, 1.567917], [4.345082, 1.014422, 0.0], [-1.461148, 10.885347, 0.0], [0.007093, 4.787312, 1.567917], [2.876841, 7.112457, 1.567917]]}}, {"material": "β-Ga₂O₃", "is_an_ordered_model_of_an_alloy": false, "strains_along_the_cell_vectors_in_the_plane_percent": [0.0, 0.0], "principal_strains_in_the_plane_percent": [0.0, 0.0], "strain_along_the_growth_percent": -0.0, "mean_bonds_A": {"Ga–O": 1.998, "Ga–O in tetrahedra": 1.844}, "electronic_permittivity_r2scan": 3.77, "share_of_exact_exchange": 0.265, "orbitals_of_the_edges_r2scan": {"valence": {"O 2p": 0.986, "Ga 4p": 0.005, "Ga 3d": 0.007}, "conduction": {"O 2s": 0.318, "O 2p": 0.009, "Ga 4s": 0.66, "Ga 4p": 0.012}}, "gap_eV": {"r²SCAN": 3.023, "HSE06": 4.17, "dielectric-dependent hybrid": 5.04, "that hybrid with spin–orbit coupling": 5.041}, "structure_before_relaxing_A": {"symbols": ["O", "O", "O", "O", "O", "O", "O", "O", "O", "O", "O", "O", "Ga", "Ga", "Ga", "Ga", "Ga", "Ga", "Ga", "Ga"], "cell": [[5.809, 0.0, 0.0], [-2.925066, 11.899769, 0.0], [0.0, 0.0, 3.039]], "positions": [[0.156354, 1.963462, 0.0], [2.764431, 2.05866, 0.0], [0.04208, 5.902285, 0.0], [2.841854, 5.997484, 0.0], [0.119503, 9.841109, 0.0], [2.72758, 9.936307, 0.0], [4.304387, 0.047599, 1.5195], [1.582036, 3.891225, 1.5195], [4.190113, 3.986423, 1.5195], [-1.306179, 7.913346, 1.5195], [1.301898, 8.008545, 1.5195], [-1.420453, 11.85217, 1.5195], [2.990452, 4.045922, 0.0], [-0.106518, 7.853848, 0.0], [1.356015, 1.903963, 1.5195], [1.527919, 9.995806, 1.5195], [4.354899, 1.070979, 0.0], [-1.470965, 10.82879, 0.0], [-0.008432, 4.878905, 1.5195], [2.892366, 7.020864, 1.5195]]}, "structure_after_relaxing_A": {"symbols": ["O", "O", "O", "O", "O", "O", "O", "O", "O", "O", "O", "O", "Ga", "Ga", "Ga", "Ga", "Ga", "Ga", "Ga", "Ga"], "cell": [[5.809, 0.0, 0.0], [-2.925066, 11.899769, 0.0], [0.0, 0.0, 3.038931]], "positions": [[0.15384, 1.95406, 0.0], [2.766487, 2.062662, 0.0], [0.036774, 5.905395, 0.0], [2.84716, 5.994374, 0.0], [0.117447, 9.837107, 0.0], [2.730094, 9.945709, 0.0], [4.309693, 0.04449, 1.519465], [1.57998, 3.887223, 1.519465], [4.192627, 3.995825, 1.519465], [-1.308693, 7.903944, 1.519465], [1.303954, 8.012546, 1.519465], [-1.425759, 11.855279, 1.519465], [2.983887, 4.061075, 0.0], [-0.099953, 7.838694, 0.0], [1.36258, 1.88881, 1.519465], [1.521354, 10.01096, 1.519465], [4.352297, 1.077577, 0.0], [-1.468363, 10.822192, 0.0], [-0.00583, 4.872308, 1.519465], [2.889764, 7.027461, 1.519465]]}}], "superlattice": {"thicknesses_A": {"β-Al₀.₅In₀.₅GaO₃": 11.0, "β-Ga₂O₃": 10.6}, "atoms_held": [2, 5, 9, 12, 16, 19, 22, 25, 29, 32, 36, 39, 44, 47, 50, 53, 58, 61, 64, 67, 71, 74, 78, 81, 85, 88, 93, 96, 100, 103, 107, 110, 113, 116, 121, 124, 127, 130, 135, 138], "structure_before_relaxing_A": {"symbols": ["O", "O", "O", "O", "O", "O", "O", "O", "O", "O", "O", "O", "O", "O", "O", "O", "O", "O", "O", "O", "O", "O", "O", "O", "O", "O", "O", "O", "O", "O", "O", "O", "O", "O", "O", "O", "O", "O", "O", "O", "O", "O", "In", "In", "In", "In", "In", "In", "In", "Al", "Al", "Al", "Al", "Al", "Al", "Al", "Ga", "Ga", "Ga", "Ga", "Ga", "Ga", "Ga", "Ga", "Ga", "Ga", "Ga", "Ga", "Ga", "Ga", "O", "O", "O", "O", "O", "O", "O", "O", "O", "O", "O", "O", "O", "O", "O", "O", "O", "O", "O", "O", "O", "O", "O", "O", "O", "O", "O", "O", "O", "O", "O", "O", "O", "O", "O", "O", "O", "O", "O", "O", "O", "O", "Ga", "Ga", "Ga", "Ga", "Ga", "Ga", "Ga", "Ga", "Ga", "Ga", "Ga", "Ga", "Ga", "Ga", "Ga", "Ga", "Ga", "Ga", "Ga", "Ga", "Ga", "Ga", "Ga", "Ga", "Ga", "Ga", "Ga", "Ga"], "cell": [[5.809, 0.0, 0.0], [-2.925066, 11.899769, 0.0], [0.0, 0.0, 21.611681]], "positions": [[0.190585, 1.823605, 0.0], [0.190585, 1.823605, 3.135835], [0.190585, 1.823605, 6.27167], [0.190585, 1.823605, 9.407505], [2.680949, 1.862334, 3.135835], [2.680949, 1.862334, 6.27167], [2.680949, 1.862334, 9.407505], [0.062675, 5.76862, 0.0], [0.062675, 5.76862, 3.135835], [0.062675, 5.76862, 6.27167], [0.062675, 5.76862, 9.407505], [2.821259, 6.131149, 3.135835], [2.821259, 6.131149, 6.27167], [2.821259, 6.131149, 9.407505], [0.202985, 10.037435, 0.0], [0.202985, 10.037435, 3.135835], [0.202985, 10.037435, 6.27167], [0.202985, 10.037435, 9.407505], [2.693349, 10.076164, 3.135835], [2.693349, 10.076164, 6.27167], [2.693349, 10.076164, 9.407505], [4.340293, 0.046621, 1.567917], [4.340293, 0.046621, 4.703752], [4.340293, 0.046621, 7.839587], [1.477548, 3.692052, 1.567917], [1.477548, 3.692052, 4.703752], [1.477548, 3.692052, 7.839587], [1.477548, 3.692052, 10.975422], [4.28986, 3.853941, 1.567917], [4.28986, 3.853941, 4.703752], [4.28986, 3.853941, 7.839587], [-1.405926, 8.045828, 1.567917], [-1.405926, 8.045828, 4.703752], [-1.405926, 8.045828, 7.839587], [-1.405926, 8.045828, 10.975422], [1.406386, 8.207717, 1.567917], [1.406386, 8.207717, 4.703752], [1.406386, 8.207717, 7.839587], [-1.456359, 11.853148, 1.567917], [-1.456359, 11.853148, 4.703752], [-1.456359, 11.853148, 7.839587], [-1.456359, 11.853148, 10.975422], [2.943227, 3.998786, 0.0], [2.943227, 3.998786, 3.135835], [2.943227, 3.998786, 6.27167], [2.943227, 3.998786, 9.407505], [-0.059293, 7.900984, 3.135835], [-0.059293, 7.900984, 6.27167], [-0.059293, 7.900984, 9.407505], [1.302342, 1.763107, 1.567917], [1.302342, 1.763107, 4.703752], [1.302342, 1.763107, 7.839587], [1.581592, 10.136662, 1.567917], [1.581592, 10.136662, 4.703752], [1.581592, 10.136662, 7.839587], [1.581592, 10.136662, 10.975422], [4.345082, 1.014422, 0.0], [4.345082, 1.014422, 3.135835], [4.345082, 1.014422, 6.27167], [4.345082, 1.014422, 9.407505], [-1.461148, 10.885347, 3.135835], [-1.461148, 10.885347, 6.27167], [-1.461148, 10.885347, 9.407505], [0.007093, 4.787312, 1.567917], [0.007093, 4.787312, 4.703752], [0.007093, 4.787312, 7.839587], [2.876841, 7.112457, 1.567917], [2.876841, 7.112457, 4.703752], [2.876841, 7.112457, 7.839587], [2.876841, 7.112457, 10.975422], [0.15384, 1.95406, 12.494888], [0.15384, 1.95406, 15.533819], [0.15384, 1.95406, 18.57275], [2.766487, 2.062662, 12.494888], [2.766487, 2.062662, 15.533819], [2.766487, 2.062662, 18.57275], [2.766487, 2.062662, 0.0], [0.036774, 5.905395, 12.494888], [0.036774, 5.905395, 15.533819], [0.036774, 5.905395, 18.57275], [2.84716, 5.994374, 12.494888], [2.84716, 5.994374, 15.533819], [2.84716, 5.994374, 18.57275], [2.84716, 5.994374, 0.0], [0.117447, 9.837107, 12.494888], [0.117447, 9.837107, 15.533819], [0.117447, 9.837107, 18.57275], [2.730094, 9.945709, 12.494888], [2.730094, 9.945709, 15.533819], [2.730094, 9.945709, 18.57275], [2.730094, 9.945709, 0.0], [4.309693, 0.04449, 10.975422], [4.309693, 0.04449, 14.014353], [4.309693, 0.04449, 17.053284], [4.309693, 0.04449, 20.092215], [1.57998, 3.887223, 14.014353], [1.57998, 3.887223, 17.053284], [1.57998, 3.887223, 20.092215], [4.192627, 3.995825, 10.975422], [4.192627, 3.995825, 14.014353], [4.192627, 3.995825, 17.053284], [4.192627, 3.995825, 20.092215], [-1.308693, 7.903944, 14.014353], [-1.308693, 7.903944, 17.053284], [-1.308693, 7.903944, 20.092215], [1.303954, 8.012546, 10.975422], [1.303954, 8.012546, 14.014353], [1.303954, 8.012546, 17.053284], [1.303954, 8.012546, 20.092215], [-1.425759, 11.855279, 14.014353], [-1.425759, 11.855279, 17.053284], [-1.425759, 11.855279, 20.092215], [2.983887, 4.061075, 12.494888], [2.983887, 4.061075, 15.533819], [2.983887, 4.061075, 18.57275], [-0.099953, 7.838694, 12.494888], [-0.099953, 7.838694, 15.533819], [-0.099953, 7.838694, 18.57275], [-0.099953, 7.838694, 0.0], [1.36258, 1.88881, 10.975422], [1.36258, 1.88881, 14.014353], [1.36258, 1.88881, 17.053284], [1.36258, 1.88881, 20.092215], [1.521354, 10.01096, 14.014353], [1.521354, 10.01096, 17.053284], [1.521354, 10.01096, 20.092215], [4.352297, 1.077577, 12.494888], [4.352297, 1.077577, 15.533819], [4.352297, 1.077577, 18.57275], [-1.468363, 10.822192, 12.494888], [-1.468363, 10.822192, 15.533819], [-1.468363, 10.822192, 18.57275], [-1.468363, 10.822192, 0.0], [-0.00583, 4.872308, 10.975422], [-0.00583, 4.872308, 14.014353], [-0.00583, 4.872308, 17.053284], [-0.00583, 4.872308, 20.092215], [2.889764, 7.027461, 14.014353], [2.889764, 7.027461, 17.053284], [2.889764, 7.027461, 20.092215]]}, "structure_after_relaxing_A": {"symbols": ["O", "O", "O", "O", "O", "O", "O", "O", "O", "O", "O", "O", "O", "O", "O", "O", "O", "O", "O", "O", "O", "O", "O", "O", "O", "O", "O", "O", "O", "O", "O", "O", "O", "O", "O", "O", "O", "O", "O", "O", "O", "O", "In", "In", "In", "In", "In", "In", "In", "Al", "Al", "Al", "Al", "Al", "Al", "Al", "Ga", "Ga", "Ga", "Ga", "Ga", "Ga", "Ga", "Ga", "Ga", "Ga", "Ga", "Ga", "Ga", "Ga", "O", "O", "O", "O", "O", "O", "O", "O", "O", "O", "O", "O", "O", "O", "O", "O", "O", "O", "O", "O", "O", "O", "O", "O", "O", "O", "O", "O", "O", "O", "O", "O", "O", "O", "O", "O", "O", "O", "O", "O", "O", "O", "Ga", "Ga", "Ga", "Ga", "Ga", "Ga", "Ga", "Ga", "Ga", "Ga", "Ga", "Ga", "Ga", "Ga", "Ga", "Ga", "Ga", "Ga", "Ga", "Ga", "Ga", "Ga", "Ga", "Ga", "Ga", "Ga", "Ga", "Ga"], "cell": [[5.809, 0.0, 0.0], [-2.925066, 11.899769, 0.0], [0.0, 0.0, 21.611681]], "positions": [[0.158607, 1.876573, 0.106435], [0.187127, 1.824211, 3.154614], [0.190585, 1.823605, 6.27167], [0.152971, 1.872348, 9.333731], [2.682527, 1.882888, 3.138362], [2.680949, 1.862334, 6.27167], [2.69897, 1.9, 9.353858], [0.052165, 5.911758, 0.034358], [0.092579, 5.779331, 3.157895], [0.062675, 5.76862, 6.27167], [0.042519, 5.742938, 9.399451], [2.866332, 6.174138, 3.117278], [2.821259, 6.131149, 6.27167], [2.837534, 6.166049, 9.402712], [0.14266, 9.894262, 0.072063], [0.195031, 10.020295, 3.13989], [0.202985, 10.037435, 6.27167], [0.190673, 10.001773, 9.413224], [2.695972, 10.035984, 3.144354], [2.693349, 10.076164, 6.27167], [2.684484, 10.036395, 9.389292], [4.317525, 0.00559, 1.600351], [4.340293, 0.046621, 4.703752], [4.331052, 0.023392, 7.828628], [1.489661, 3.73671, 1.571436], [1.477548, 3.692052, 4.703752], [1.495662, 3.705365, 7.847169], [1.536173, 3.821975, 11.052431], [4.322179, 3.898271, 1.56784], [4.28986, 3.853941, 4.703752], [4.279868, 3.861862, 7.851818], [-1.317645, 7.994688, 1.428535], [-1.405926, 8.045828, 4.703752], [-1.400201, 8.05955, 7.855991], [-1.353838, 7.96362, 11.111651], [1.355622, 8.161222, 1.504128], [1.406386, 8.207717, 4.703752], [1.388772, 8.198018, 7.848821], [-1.454062, 11.865182, 1.592365], [-1.456359, 11.853148, 4.703752], [-1.458047, 11.858005, 7.839249], [-1.436402, 11.835284, 10.942171], [2.990431, 4.033613, -0.018129], [2.953705, 4.039474, 3.12483], [2.943227, 3.998786, 6.27167], [2.971881, 4.045978, 9.454235], [-0.077403, 7.88483, 3.103969], [-0.059293, 7.900984, 6.27167], [-0.084039, 7.856224, 9.455277], [1.321617, 1.797754, 1.620653], [1.302342, 1.763107, 4.703752], [1.32039, 1.782985, 7.813535], [1.536391, 10.080869, 1.612394], [1.581592, 10.136662, 4.703752], [1.569951, 10.109389, 7.821773], [1.531306, 10.076269, 10.919109], [4.343525, 1.015364, 0.071445], [4.339926, 1.021948, 3.143072], [4.345082, 1.014422, 6.27167], [4.336268, 1.004137, 9.378191], [-1.470633, 10.877818, 3.145237], [-1.461148, 10.885347, 6.27167], [-1.473766, 10.857008, 9.380708], [0.031306, 4.858531, 1.556099], [0.007093, 4.787312, 4.703752], [0.010694, 4.774633, 7.832296], [2.895107, 7.157526, 1.539928], [2.876841, 7.112457, 4.703752], [2.876914, 7.127245, 7.833056], [2.876161, 7.080383, 11.012884], [0.14904, 1.906936, 12.474745], [0.15384, 1.95406, 15.533819], [0.157476, 1.908127, 18.580091], [2.755847, 2.031321, 12.50101], [2.766487, 2.062662, 15.533819], [2.756046, 2.04968, 18.580525], [2.70115, 1.902616, 0.091232], [0.054098, 5.939439, 12.489886], [0.036774, 5.905395, 15.533819], [0.063632, 5.944798, 18.554937], [2.830813, 5.97649, 12.486161], [2.84716, 5.994374, 15.533819], [2.853174, 6.007987, 18.592891], [2.832423, 6.123082, 0.035583], [0.137014, 9.878656, 12.453015], [0.117447, 9.837107, 15.533819], [0.120894, 9.850915, 18.573687], [2.68762, 10.011911, 12.419437], [2.730094, 9.945709, 15.533819], [2.724168, 9.94394, 18.593766], [2.695902, 10.017854, 0.109425], [4.320872, 0.024083, 10.943768], [4.304712, 0.049907, 14.014304], [4.309693, 0.04449, 17.053284], [4.309828, 0.055476, 20.112436], [1.57182, 3.880052, 14.019772], [1.57998, 3.887223, 17.053284], [1.528589, 3.846809, 20.015846], [4.241456, 3.934681, 11.112023], [4.198938, 4.003766, 14.03678], [4.192627, 3.995825, 17.053284], [4.2766, 3.966793, 19.954247], [-1.315431, 7.914792, 14.033238], [-1.308693, 7.903944, 17.053284], [-1.284917, 7.93558, 20.082024], [1.359617, 8.134853, 11.040509], [1.314396, 8.02713, 14.013469], [1.303954, 8.012546, 17.053284], [1.310159, 8.055126, 20.110213], [-1.435446, 11.83437, 14.003355], [-1.425759, 11.855279, 17.053284], [-1.44363, 11.817814, 20.119713], [2.969455, 4.01999, 12.548957], [2.983887, 4.061075, 15.533819], [2.973988, 4.047836, 18.536974], [-0.080806, 7.890475, 12.543871], [-0.099953, 7.838694, 15.533819], [-0.092087, 7.87337, 18.556593], [-0.069064, 7.89922, -0.024178], [1.30914, 1.826287, 10.917235], [1.353493, 1.860422, 13.998819], [1.36258, 1.88881, 17.053284], [1.30916, 1.830632, 20.134346], [1.535301, 10.035157, 13.990665], [1.521354, 10.01096, 17.053284], [1.537931, 10.048358, 20.143288], [4.338084, 1.051116, 12.468655], [4.352297, 1.077577, 15.533819], [4.338422, 1.072363, 18.580589], [-1.476674, 10.815057, 12.466345], [-1.468363, 10.822192, 15.533819], [-1.472922, 10.823184, 18.578671], [-1.469928, 10.834534, 0.069969], [-0.003291, 4.842959, 11.01455], [-0.003673, 4.885204, 14.007258], [-0.00583, 4.872308, 17.053284], [0.013168, 4.92204, 20.071786], [2.892462, 7.018477, 14.008305], [2.889764, 7.027461, 17.053284], [2.904011, 7.088249, 20.086793]]}}, "run_times": ["r²SCAN relaxation of a strained layer in the DFT code, 2 runs (20 atoms): 29 to 43 s each on 16 vCPUs (AMD EPYC, Intel Xeon).", "r²SCAN bands and permittivity of a strained layer in the DFT code, 2 runs (20 atoms): 294 to 545 s each on 16 vCPUs (AMD EPYC, Intel Xeon).", "r²SCAN, HSE06, dielectric-dependent hybrid and spin–orbit levels of a strained layer in the DFT code, 2 runs (20 atoms): 62 to 74 s each on 16 vCPUs (AMD EPYC).", "r²SCAN relaxation of the superlattice (140 atoms): 236 s on 16 vCPUs (AMD EPYC)."]}